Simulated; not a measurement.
{"formula": "Ca5MgIn4", "space_group": "P4/mmm", "property": "plasma frequency and Fermi velocity", "method": {"name": "r²SCAN", "program": "The DFT code and BoltzTraP2 26.3.1", "known_error": "In our tests on 28 metals, its plasma frequencies missed the measured ones by 13% in the median and were mostly too high, most of all in the magnets Fe and FeSn, at 1.7 and 2.6 times the measured."}, "notes": ["BoltzTraP2 interpolated the bands from 1273 irreducible k-points. The sums over the Fermi surface are at 300 K, without spin–orbit coupling. The plasma frequency is Drude's, unscreened. All electrons are taken to have one mean free path λ, which isn't calculated. Correlations that make electrons heavier are left out."], "values": {"plasma_frequency_eV": 5.11, "rms_fermi_velocity_1e5_m_per_s": 7.72, "resistivity_times_mean_free_path_1e-16_ohm_m2": 15.4, "lowest_plasma_frequency_eV": 4.32, "highest_plasma_frequency_eV": 5.46, "resistivity_times_mean_free_path_along_best_axis_1e-16_ohm_m2": 13.9, "resistivity_times_mean_free_path_along_worst_axis_1e-16_ohm_m2": 19.8}, "structure": {"cell": {"a": 3.855, "c": 19.383}, "sites": [["Ca", "1a", 0, 0, 0], ["Ca", "2g", 0, 0, 0.1967], ["Ca", "2g", 0, 0, 0.3935], ["Mg", "1d", 0.5, 0.5, 0.5], ["In", "2h", 0.5, 0.5, 0.0971], ["In", "2h", 0.5, 0.5, 0.298]], "relaxed_in": "r²SCAN", "starting_structure": "a calculated one from the Alexandria database"}, "ground_state": {"method": "r²SCAN", "program": "dft", "energy_above_hull_meV_per_atom": 17, "magnetic_order": "none"}, "notes_on_the_results": {"notes": ["The plasma frequency is 5.46 eV in the ab plane and 4.32 along c, with a root mean square of 5.11. On their own k-mesh, these sums have 0.48 states per eV and atom at the Fermi level.", "The resistivity times λ is 13.9 × 10⁻¹⁶ Ω m² in the ab plane and 19.8 along c, with a harmonic mean of 15.4."]}, "run_times": {"this_property": ["r²SCAN single point with band energies (10 atoms, 144 k-points, bands at 44 k-points): 25 s on 4 vCPUs (AMD EPYC).", "r²SCAN single point with band energies, 8 runs (10 atoms, 144 k-points): from 6 s (bands at 200 k-points) to 32 s (bands at 1,273 k-points) on 16 vCPUs (AMD EPYC), summing to 2.2 min.", "BoltzTraP2, band interpolation and Boltzmann transport, 5 runs (10 atoms, 10 bands): from 10 s (44 irreducible k-points) to 21 s (1,273 irreducible k-points) on 4 vCPUs (AMD EPYC), summing to 78 s.", "Together these used 42 vCPU-minutes."]}}